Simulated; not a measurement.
{"step": "TiCp2* → Ti(Cp)* + (Cp)*", "abbreviations": {"Cp": "cyclopentadienyl, C5H5"}, "face": "Ti₅Si₃(0001)", "about": "Part of a network of reactions for the thermal atomic layer deposition of Ti5Si3 on itself. The slab was cut from the crystal at rev-vdW-DF2's lattice (a = 7.444, c = 5.105 Å), and is 7.7 Å thick, with its lowest 53% of atoms held and Si and Ti outermost. In rev-vdW-DF2 it had the lowest surface energy of 13 endings of 3 low-index faces that aren't polar, each in its smallest cell, at chemical potentials midway between those of the film's equilibria with its two neighbouring solids. It's a magnet in rev-vdW-DF2, with up to 0.3 μB on an atom, and the learned potentials that proposed its structures take no spin. In rev-vdW-DF2's tests of this slab with Cl, CO and an adatom, a finer k-mesh than the energies' moved an energy of adsorption by up to 0.005 eV (0.2%), and more held layers by 0.08 eV (3.8%), where the percentages are of those energies' mean size. The moments lie in the slab's held underside, and the calculated crystal has none. They vary by a few μB a cell with the method and the k-mesh, at little cost in energy. r²SCAN+rVV10 would make the clean slab a stronger magnet, and 10 meV an atom lower than without spin, but that state isn't used.", "method": "Plane-wave PAW DFT in our DFT code. rev-vdW-DF2 made the structures and vibrations, from starts that learned potentials proposed, and r²SCAN+rVV10, optB88-vdW and RPBE are single points on those structures. optB88-vdW is close kin to rev-vdW-DF2, so their agreement shows little, and RPBE has no dispersion, so it binds large fragments too weakly. A star marks what is adsorbed. Each fragment is alone in its cell on a clean face, where a film that grows is crowded and rough. Energies are electronic, with no zero-point energy unless they say so. The slab is Ti54Si36, with its lowest 48 atoms held, in a cell of 1.44 nm² by 25 Å, with a dipole correction. Its k-mesh is 2×2 shifted for structures and 2×2 shifted for energies, which are extrapolated from a Gaussian smearing of 0.2 eV. Each energy had a search for lower electronic states. rev-vdW-DF2's also tested for a magnet, and the other methods have spin only where it found one. Wavenumbers are with the slab held still, so by the reduced mass the stretch of a bond to one of its atoms is too low, by up to about half where that atom is much the lighter. Reactants and products are each at their lowest found, and apart, from runs that aren't among those timed here. Atoms count as bonded within 1.22 times the sum of their covalent radii plus 0.1 Å, and hollows of different stacking aren't told apart.", "search": "The learned potential PET-MAD began 32 scans, and refined the lowest, which it also tried at 24 other places. Another learned potential climbed from 32 copies of the lowest tops. DFT tried 3 of the lowest paths, and a lower one may exist. Moves between sites and conformers are taken to be faster than the step. One calculator jumped between all these structures, which is the likely cause of any warning on its trajectory's energy.", "known_errors": ["Against 15 barriers of small molecules on Ru, Rh, Ir and NiAl, derived from measurements (three are those of functionals that match molecular beams, one of them RPBE), the mean absolute error was 0.41 eV (46% of the mean size) in rev-vdW-DF2, 0.50 (55%) in r²SCAN+rVV10, 0.35 (39%) in optB88-vdW and 0.16 (18%) in RPBE. On average rev-vdW-DF2 put the 7 from the gas 0.56 eV (77%) too low, the 5 splittings on the surface 0.29 eV (31%) too low and the 3 recombinations 0.28 eV (22%) too high. In rev-vdW-DF2, 29 differences between them of over 0.2 eV (0.87 on average) were 58% off, and 86% had the right sign. So rev-vdW-DF2 missed our pass mark (0.2 eV and 25%, with differences under 50% off and 85% right in sign). RPBE met it. Trends between faces are barely tested. No measured case had a halogen, a precursor or a large ligand, or was on Mo or a silicide.", "In all 26 whole reactions that were checked against tabulated enthalpies (of metal halides, carbonyls and RuO₄), all four methods put the way from the gaseous precursor to the film too far uphill, by a mean 1.6 to 1.9 eV a molecule (47% to 57% of the mean size). Their spread doesn't show this error, and how it's shared among the steps is unknown.", "A random 162 steps were searched again on PET-MAD alone, about three times as hard and from another seed. In rev-vdW-DF2 its top was over 0.1 eV lower (about 14% of a typical barrier) in 24, and that much higher in 11. Only 10 of the lower ones were converged saddles that lead to the products, and those were at most 0.5 eV lower.", "As a test of the program alone, VASP made r²SCAN+rVV10 single points on the same structures for 1099 steps of smaller fragments without spin. Its barriers differed from our DFT code's by a mean 0.004 eV (0.6% of their mean size), and by at most 0.03."], "outcome": "The top is a saddle that was converged on DFT's forces, with a negative curvature along its mode. DFT relaxations from its two sides gave the structures before and after it. Those could stop at 0.05 eV/Å, so either may be a shelf and no true minimum.", "top_above_the_reactants_eV": {"rev-vdW-DF2": 0.63, "r²SCAN+rVV10": 0.68, "optB88-vdW": 0.61, "RPBE": 0.31, "range": "0.37 eV, 66% of their mean size (0.07 eV without RPBE)"}, "reaction_energy_eV": {"rev-vdW-DF2": -0.21, "r²SCAN+rVV10": -0.16, "optB88-vdW": -0.25, "RPBE": -0.88, "range": "0.72 eV, 192% of their mean size (0.09 eV without RPBE)", "signs": "agree"}, "rates": {"about": "By transition-state theory, at kT/h over the highest in free energy of the top and the two sides, with no tunnelling, diffusion or count of equivalent paths. Where two fragments meet, a constant is per site, and is to be multiplied by both coverages. The adsorbate's atoms vibrate harmonically on a rigid slab, with imaginary modes and those under 50 cm⁻¹ raised to that, which understates the entropy of what is loosely bound.", "°C": [200, 300, 400], "forward": {"rev-vdW-DF2_zero_point_change_to_the_top_eV": 0.14, "rev-vdW-DF2_prefactor_over_the_top_at_300_°C_per_s": "2.7e+13", "log10_rate_constant_per_s": {"rev-vdW-DF2": [5.3, 6.7, 7.7], "r²SCAN+rVV10": [4.7, 6.2, 7.3], "optB88-vdW": [5.4, 6.8, 7.8], "RPBE": [8.6, 9.4, 10.0], "range": [3.9, 3.2, 2.7], "range_without_RPBE": [0.7, 0.6, 0.5]}}, "backward": {"rev-vdW-DF2_zero_point_change_to_the_top_eV": -0.08, "rev-vdW-DF2_prefactor_over_the_top_at_300_°C_per_s": "1.8e+12", "log10_rate_constant_per_s": {"rev-vdW-DF2": [4.1, 5.6, 6.6], "r²SCAN+rVV10": [4.1, 5.5, 6.6], "optB88-vdW": [3.8, 5.3, 6.4], "RPBE": [0.4, 2.5, 4.0], "range": [3.7, 3.1, 2.6], "range_without_RPBE": [0.3, 0.3, 0.2]}}}, "in_rev-vdW-DF2": {"apart": {"TiCp2*": "Ti to 3 Si and 3 Ti; C to 1 Ti (×4); C to 3 Ti (×2)", "Ti(Cp)*": "Ti to 3 Si and 4 Ti", "(Cp)*": "C to 2 Ti (×2); C to 1 Ti (×3)"}, "along_the_path": {"before": {"eV_against_the_top_on_the_structures_mesh": -0.11, "parting_Ti1–C16_Å": 2.55, "bonded": "Ti to 3 Si and 4 Ti; C to 1 Ti (×4); C to 3 Ti; C to 1 Si and 1 Ti"}, "top": {"eV_against_the_top_on_the_structures_mesh": 0.0, "parting_Ti1–C16_Å": 2.95, "bonded": "Ti to 3 Si and 4 Ti; C to 1 Ti (×4); C to 2 Ti"}, "after": {"eV_against_the_top_on_the_structures_mesh": -0.24, "parting_Ti1–C16_Å": 3.49, "bonded": "Ti to 3 Si and 4 Ti; C to 2 Ti (×2); C to 1 Ti (×2)"}}, "at_the_top": {"bonds_to_the_slab_Å": {"Ti1–Si(s)": [2.63, 2.64, 2.86], "Ti1–Ti(s)": [2.68, 3.02, 3.35, 3.39], "C2–Ti(s)": [2.6], "C12–Ti(s)": [2.38, 2.63], "C14–Ti(s)": [2.25], "C18–Ti(s)": [2.49], "C20–Ti(s)": [2.42]}, "own_bonds_Å": {"Ti1–C2": 2.32, "Ti1–C4": 2.38, "C2–C4": 1.44, "Ti1–C6": 2.39, "C4–C6": 1.41, "Ti1–C8": 2.41, "C6–C8": 1.43, "Ti1–C10": 2.4, "C2–C10": 1.44, "C8–C10": 1.41, "C12–C14": 1.46, "C14–C16": 1.42, "C16–C18": 1.45, "C12–C20": 1.47, "C18–C20": 1.4}, "bader_charge_e": "not given, as its basins were doubtful", "work_function_eV": {"clean": 4.54, "with_it": 3.82}, "d_band_centre_of_the_bonded_atoms_when_clean_eV": 0.99, "moment_of_the_cell_μB": {"clean": 1.9, "with_it": 1.67}, "largest_move_of_a_slab_atom_Å": 0.21, "wavenumbers_cm-1": "74i 67 78 84 93 130 140 159 172 180 226 276 298 303 330 513 564 578 583 593 682 730 756 773 780 785 813 821 830 835 877 883 930 950 960 965 1002 1013 1029 1039 1052 1065 1104 1192 1226 1249 1319 1326 1339 1359 1398 1405 1421 2786 2869 3007 3101 3121 3123 3133 3147 3152 3156", "structure_Å": "Ti1 0.00 0.00 1.41; C2 -0.21 -2.07 2.43; H3 -0.34 -3.10 2.03; C4 1.04 -1.54 2.89; H5 2.02 -1.96 2.70; C6 0.76 -0.37 3.64; H7 1.50 0.28 4.11; C8 -0.66 -0.23 3.72; H9 -1.19 0.57 4.24; C10 -1.26 -1.28 3.00; H11 -2.32 -1.46 2.89; C12 -2.64 3.95 1.79; H13 -3.69 4.25 1.99; C14 -2.20 2.60 2.16; H15 -2.84 1.78 2.47; C16 -0.79 2.70 2.31; H17 -0.13 1.93 2.73; C18 -0.39 4.09 2.30; H19 0.60 4.45 2.58; C20 -1.55 4.86 2.11; H21 -1.66 5.91 2.39; Ti(s) 0.03 0.12 -1.27; Ti(s) -2.15 2.12 -0.04; Ti(s) 2.77 1.09 -0.21; Ti(s) -0.48 -2.56 -0.11; Si(s) -2.13 -0.60 -0.01; Si(s) 0.47 2.37 -0.13; Si(s) 1.86 -1.25 0.00; Ti(s) -3.67 4.77 -0.20; Ti(s) -0.52 4.82 -0.08"}}, "doubts": ["Some of these results are doubtful; see the notes after them."], "notes_on_the_results": {"doubts": ["TiCp2* has no spin in r²SCAN+rVV10, which would make the slab a stronger magnet. Its energy includes rev-vdW-DF2's change with spin less the clean slab's, of -0.03 eV.", "TiCp2* had the program's warning on its electronic state: unconfirmed state.", "Ti(Cp)* has no spin in r²SCAN+rVV10, which would make the slab a stronger magnet. Its energy includes rev-vdW-DF2's change with spin less the clean slab's, of -0.05 eV.", "(Cp)* has no spin in r²SCAN+rVV10, which would make the slab a stronger magnet. Its energy includes rev-vdW-DF2's change with spin less the clean slab's, of -0.02 eV.", "(Cp)* had the program's warning on its electronic state: unconfirmed state.", "The top has no spin in r²SCAN+rVV10, which would make the slab a stronger magnet. Its energy includes rev-vdW-DF2's change with spin less the clean slab's, of -0.03 eV.", "The top had the program's warning on its electronic state: unconfirmed state."]}, "run_times": ["a search for a fragment's poses with the learned potential PET-MAD (111 atoms): 1,216 s on 16 vCPUs (Intel Xeon).", "a search for a step's saddles with the learned potential PET-MAD (111 atoms): 3,692 s on 16 vCPUs (Intel Xeon).", "rev-vdW-DF2 search for a saddle and its ends in our DFT code, with the learned potential PET-MAD choosing the steps, 3 runs (111 atoms): 2,347 to 4,813 s each on 16 vCPUs (Intel Xeon).", "rev-vdW-DF2 relaxation of a slab in our DFT code (90 atoms): 550 s on 16 vCPUs (Intel Xeon).", "rev-vdW-DF2 single point on a slab in our DFT code, with a search for lower electronic states, 5 runs (90 to 111 atoms): 33 to 3,694 s each on 16 vCPUs (AMD EPYC, Intel Xeon).", "r²SCAN+rVV10 single point on a slab in our DFT code, with a search for lower electronic states, 2 runs (90 to 111 atoms): 198 to 279 s each on 16 vCPUs (AMD EPYC, Intel Xeon).", "optB88-vdW single point on a slab in our DFT code, with a search for lower electronic states, 2 runs (90 to 111 atoms): 744 to 1,746 s each on 16 vCPUs (AMD EPYC, Intel Xeon).", "RPBE single point on a slab in our DFT code, with a search for lower electronic states, 2 runs (90 to 111 atoms): 1,398 to 1,438 s each on 16 vCPUs (AMD EPYC, Intel Xeon).", "searches for saddles and their ends with a learned potential, and not DFT (111 atoms): 35 s on one shared H100.", "rev-vdW-DF2 force constants of an adsorbate by finite differences in our DFT code, 4 runs (111 atoms): 1,251 to 1,659 s each on 16 vCPUs (AMD EPYC, Intel Xeon)."]}